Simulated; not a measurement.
{"formula": "Cs3MnH6", "space_group": "Fm-3m", "property": "orbital make-up of the electronic states", "method": {"name": "r²SCAN, with Löwdin's projections of the states", "program": "our DFT code", "known_error": "In our tests on 61 crystals, our DFT code and VASP agreed within 0.05 eV on a centre and 1 point on a share nine times in ten, but another choice of orbitals often changes a share by 10 to 60% of itself, and typically moves a centre by 0.1 eV, or by 0.3 for an early metal's d and 0.7 for a metal's p."}, "notes": ["Our DFT code projects the states on free atoms' orbitals, made orthogonal by Löwdin's method, and our own script averages over energy, so counts and shares are approximate.", "A shell's centre is the mean energy of the middle 80% of its filled states, over all its element's atoms, and its marks are the means around their 10% and 90% points. Its count includes its share of the bonds, so a formally empty shell has one too.", "Energies are from the Fermi level, and states are counted down to −12 eV, or −17 for Cs 5p. A shell may have gaps between its marks, so its centre is a mean and needn't be a level. Weight in a distant band can pull a mark far out, and the centre too.", "Densities of states are of both spins, and are converged to about 5%, except beside narrow peaks and in dips. Those at the Fermi level are averaged over about 0.1 eV, so beside a steep edge they take in its tail.", "The empty d shell of Cs isn't projected on, though those of Ca, Sr and Ba are. So the other atoms' figures take in part of that weight, and can read up to about a fifth higher than they would beside one of those three.", "The rest of the states lies in shells that aren't named, such as most elements' outer s, or in no orbital, as between the atoms. Most metals' empty p shells aren't projected on, so their neighbours' counts and shares take in part of that weight.", "These states are calculated without spin–orbit coupling, which would split Cs 5p.", "The remaining notes are on the crystal's structure and ground state.", "r²SCAN can give a metal moments that are too large, or that the real one lacks, and can choose the wrong order."], "values": {"filled_shells": {"Cs 5p": {"electrons_per_atom": 6.0, "centre_eV": -10.75, "lower_mark_eV": -11.3, "upper_mark_eV": -10.3}, "Mn 3d": {"electrons_per_atom": 5.3, "centre_eV": -4.3, "lower_mark_eV": -5.3, "upper_mark_eV": -3.2}, "H 1s": {"electrons_per_atom": 1.5, "centre_eV": -4.21, "lower_mark_eV": -6.5, "upper_mark_eV": -3.0}}, "states_at_the_fermi_level_per_eV_per_atom": 0.22, "mean_states_per_eV_per_atom_in_ranges_from_the_fermi_level": {"−1.5 to 0 eV": 0.067, "−0.3 to 0 eV": 0.25, "0 to 0.3 eV": 0.22, "0 to 1.5 eV": 0.32}, "shares_at_the_fermi_level_percent": {"H 1s": 49, "Mn 3d": 29, "the rest": 22}, "states_at_the_fermi_level_per_eV_per_atom_of_its_element": {"Mn 3d": 0.63, "H 1s": 0.18}}, "structure": {"cell": {"a": 9.29}, "sites": [["Cs", "4a", 0, 0, 0], ["Cs", "8c", 0.25, 0.25, 0.25], ["Mn", "4b", 0.5, 0.5, 0.5], ["H", "24e", 0.3106, 0, 0]], "relaxed_in": "r²SCAN", "starting_structure": "a calculated one from the Alexandria database"}, "ground_state": {"method": "r²SCAN", "program": "our DFT code", "energy_above_hull_meV_per_atom": 49, "magnetic_order": "ferromagnetic"}, "notes_on_the_results": {"notes": ["Within 1.5 eV of the Fermi level the density of states, per eV and atom and averaged over about 0.1 eV, is highest (0.97) at +0.85 eV. It stays above half of that from +0.68 to +0.93 eV. Unaveraged, it is under 0.002, as in a gap or a very light band, from about −3.43 to −0.58 eV."]}, "run_times": {"this_property": ["Our DFT code, r²SCAN single point with density of states (10 atoms, 7×7×7 k-mesh, 12×12×12 k-mesh for the density of states, spin-polarised): 25 s on 16 vCPUs (Intel Xeon)."]}}